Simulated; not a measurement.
{"formula": "Sc6Sn2B", "space_group": "Fm-3m", "property": "Bader charges", "method": {"name": "r²SCAN, with Bader's analysis of the density", "program": "our DFT code", "known_error": "In our tests on over 100 crystals, our DFT code's and VASP's mean charges of an element differed by 0.01 e in the median, and by about 0.3 e at most, in perchlorates, where our DFT code's match a calculation with all the electrons."}, "notes": ["A Bader charge is not an oxidation state: in a salt it's usually smaller, and in an alloy it also counts how the atoms share the space.", "Our own script averages the atoms' charges, and gives any maximum of the density on a bond between two like atoms of a non-metal or metalloid to those atoms.", "Electrons between the atoms, as in an electride, count as an atom's unless the density has a maximum there.", "The values leave out spin–orbit coupling."], "caution": "The crystal's structure or ground state is in some doubt; see the notes after the results.", "structure": {"cell": {"a": 9.167}, "sites": [["Sc", "24e", 0.2493, 0, 0], ["Sn", "8c", 0.25, 0.25, 0.25], ["B", "4a", 0, 0, 0]], "relaxed_in": "r²SCAN", "starting_structure": "a calculated one from the Alexandria database"}, "values": {"mean_charges_e": {"Sc": 1.26, "Sn": -2.3, "B": -2.51}, "mean_basin_volumes_Å3": {"Sc": 14.1, "Sn": 42.1, "B": 20.3}, "electrons_outside_the_atoms_per_formula_unit": 0.44}, "ground_state": {"method": "r²SCAN", "program": "our DFT code", "energy_above_hull_meV_per_atom": 15, "magnetic_order": "ferromagnetic"}, "notes_on_the_results": {"notes": ["The density has maxima away from the nuclei, whose 0.44 electrons per formula unit belong to no atom.", "The remaining notes are on the crystal's structure and ground state.", "DFT often gives a metal weak moments that the real one lacks, so this one's may not be real."]}, "run_times": {"this_property": ["Our DFT code, r²SCAN single point with Bader charges (9 atoms, 8×8×8 k-mesh, spin-polarised): 40 s on 4 vCPUs (AMD EPYC)."]}}